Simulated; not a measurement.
{"formula": "Mg3AgIn", "space_group": "Pm-3m", "property": "optical response and colour of a metal", "method": {"name": "r²SCAN", "program": "dft", "known_error": "In our tests on 21 metals, its reflectance near 633 nm missed the measured one by 4 percentage points in the median, but by 19 to 28 in copper, TiN and AuAl₂, and in an earlier test by 38 in VN."}, "notes": ["The spectrum is that of independent particles, without local fields or spin–orbit coupling. The free electrons' damping isn't calculated, but taken as 0.1 eV. The transitions between bands are smeared by 0.1 eV, and their lifetimes, which would smooth peaks and dips, are left out.", "A reflectance is a flat surface's at normal incidence, and the colour is that of its mirror reflection in daylight. They and ε are means over polarisations. The film is free-standing and has that mean ε, and the sunlight is AM1.5G. The sphere is far smaller than the wavelength, and a value for a range is a mean over photon energy. The dip is the lowest clear local minimum from 390 to 750 nm, and its place is only rough.", "r²SCAN puts the filled d bands of Ag too high, so any transitions from them begin too low, in a true metal by some tenths of an eV.", "The lowest plasmon is taken as the first energy at which ε₁ rises through zero with an ε₂ under 2, or under 5 if that zero is sharp. The strongest peak of energy loss can lie far higher. Over 8 eV ε₁ often grazes zero, so the plasmon can be many eV wide, and another zero could have counted. Its energy hasn't been tested against measurement."], "values": {"unscreened_plasma_energy_of_free_electrons_eV": 6.06, "lowest_plasmon_eV": 10.84, "interband_onset_eV": null, "reflectance_percent": {"450 nm": 82, "550 nm": 80, "633 nm": 78, "650 nm": 78}, "permittivity_at_633_nm": {"ε1": -24, "ε2": 21}, "dip_in_reflectance": {"wavelength_nm": 630, "reflectance_percent": 78}, "interband_ε2": {"0.5 eV": 63, "0.75 eV": 98, "1 eV": 76, "1.25 eV": 56, "1.5 eV": 31, "2 eV": 21, "3 eV": 5.9, "5 eV": 1.2}, "plasmonic_quality_−ε1/ε2_at_633_nm": 1.1, "colour_CIELAB": {"L*": 91, "a*": 0, "b*": -2, "C*": 2}, "sunlight_absorbed_by_an_opaque_piece_percent": 19, "daylight_through_a_10_nm_film_percent": 17, "absorption_of_a_small_sphere_in_water_um2_per_um3": {"400 to 700 nm": 7.9, "700 to 1350 nm": 1.9}, "mean_interband_ε2_from_800_to_2500_nm": 67}, "structure": {"cell": {"a": 6.812}, "sites": [["Mg", "1a", 0, 0, 0], ["Mg", "8g", 0.2697, 0.2697, 0.2697], ["Ag", "3c", 0, 0.5, 0.5], ["In", "3d", 0.5, 0, 0]], "relaxed_in": "r²SCAN", "starting_structure": "a calculated one from the Alexandria database"}, "ground_state": {"method": "r²SCAN", "program": "dft", "energy_above_hull_meV_per_atom": 44, "magnetic_order": "none"}, "notes_on_the_results": {"notes": ["With the transitions between bands, the lowest plasmon lies at 10.84 eV, where the mean ε₁ rises through zero and ε₂, with the free electrons' part, is 0.50.", "Up to 8 eV, the mean ε₂ of the transitions between bands has a local peak of 98 at 0.8 eV. It is already over 1 at 0.3 eV, the lowest energy that is looked at, so no onset is given. A clear window, in which it stays under 1 just above the plasmon, is looked for only where the plasmon lies under 5 eV.", "The absorption of a small sphere of it in water has no strong, clear peak between 0.5 and 5 eV, but rises to 350 μm² per μm³ by 5 eV. The sphere's plasmon needs ε₁ near −3.5 and a small ε₂."]}, "run_times": {"this_property": ["r²SCAN single point with independent-particle optics (15 atoms, 256 k-points, 185 bands, k·p interpolation between the k-points): 2.2 min on 4 vCPUs (Intel Xeon)."]}}